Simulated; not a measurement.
{"formula": "ScAuSi", "space_group": "Pnma", "property": "optical response and colour of a metal", "method": {"name": "r²SCAN", "program": "dft", "known_error": "In our tests on 21 metals, its reflectance near 633 nm missed the measured one by 4 percentage points in the median, but by 19 to 28 in copper, TiN and AuAl₂, and in an earlier test by 38 in VN."}, "notes": ["The spectrum is that of independent particles, without local fields or spin–orbit coupling. The free electrons' damping isn't calculated, but taken as 0.1 eV. The transitions between bands are smeared by 0.1 eV, and their lifetimes, which would smooth peaks and dips, are left out.", "A reflectance is a flat surface's at normal incidence, and the colour is that of its mirror reflection in daylight. They and ε are means over polarisations. The film is free-standing and has that mean ε, and the sunlight is AM1.5G. The sphere is far smaller than the wavelength, and a value for a range is a mean over photon energy.", "r²SCAN puts the filled d bands of Au too high, so any transitions from them begin too low, in a true metal by some tenths of an eV."], "caution": "Some of these results are doubtful; see the notes after them.", "values": {"unscreened_plasma_energy_of_free_electrons_eV": null, "polarisation_of_plasmon_and_onset": "none, as they are those of the mean ε", "lowest_plasmon_eV": null, "interband_onset_eV": null, "reflectance_percent": {"450 nm": 50, "550 nm": 51, "633 nm": 54, "650 nm": 54}, "permittivity_at_633_nm": {"ε1": 8.5, "ε2": 26}, "interband_ε2": {"0.5 eV": 23, "0.75 eV": 23, "1 eV": 28, "1.25 eV": 24, "1.5 eV": 25, "2 eV": 26, "3 eV": 16, "5 eV": 8.8}, "colour_CIELAB": {"L*": 77, "a*": 3, "b*": 2, "C*": 3}, "sunlight_absorbed_by_an_opaque_piece_percent": 48, "daylight_through_a_10_nm_film_percent": 21, "width_of_hyperbolic_range_eV": 0.0, "absorption_of_a_small_sphere_in_water_um2_per_um3": {"400 to 700 nm": 12, "700 to 1350 nm": 3.4}, "mean_interband_ε2_from_800_to_2500_nm": 25}, "structure": {"cell": {"a": 6.749, "b": 4.044, "c": 7.639}, "sites": [["Sc", "4c", 0.0222, 0.25, 0.1811], ["Au", "4c", 0.1566, 0.25, 0.5644], ["Si", "4c", 0.2549, 0.25, 0.8798]], "relaxed_in": "r²SCAN", "starting_structure": "a calculated one from the Open Quantum Materials Database"}, "ground_state": {"method": "r²SCAN", "program": "dft", "energy_above_hull_meV_per_atom": 17, "magnetic_order": "none"}, "notes_on_the_results": {"notes": ["In this method it is a semimetal, whose few free carriers depend on how the Fermi level is smeared. Their plasma energy comes out about 1.5 eV (1.1 along a, 1.7 along b and 1.5 along c), which is too rough to count as a value, and the plasmon gets none either.", "Up to 8 eV, the mean ε₂ of the transitions between bands has local peaks of 28 at 1.0 eV and 27 at 1.7 eV. It is already over 1 at 0.3 eV, the lowest energy that is looked at, so no onset is given.", "At 633 nm, depending on the polarisation, it reflects 52% along a, 54% along b and 56% along c, a contrast of 4 points.", "The absorption of a small sphere of it in water has no strong, clear peak between 0.5 and 5 eV, but rises to 54 μm² per μm³ by 5 eV. The sphere's plasmon needs ε₁ near −3.5 and a small ε₂.", "From 2.70 eV to 4.35 eV, ε₁ is negative for one polarisation and positive for another, and that is the widest of several such stretches. But to count as hyperbolic it has to be larger in size than ε₂ in both, and no such range is 0.05 eV wide. Within that stretch it comes nearest at 2.92 eV, where ε is 5.0 + 14i along a, −0.14 + 17i along b and −3.0 + 18i along c.", "The remaining notes are on the crystal's structure and ground state.", "The crystal lies 17 meV per atom above another structure of this formula, a measured one (COD 1510292) in space group P-6m2."]}, "run_times": {"this_property": ["r²SCAN single point with independent-particle optics (12 atoms, 320 k-points, 160-point k-mesh for the optics, 152 bands, k·p interpolation between the k-points): 3.3 min on 4 vCPUs (Intel Xeon)."]}}